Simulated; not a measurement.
{"formula": "CuMgInTe3", "space_group": "Cm", "property": "Seebeck coefficient against doping and temperature", "of": {"carriers": "electrons"}, "method": {"name": "Boltzmann equation at a constant relaxation time, on r²SCAN's bands with spin–orbit coupling and without rVV10", "program": "The DFT code and BoltzTraP2 26.3.1", "known_error": "In our tests on 18 doped crystals with gaps under 1 eV in r²SCAN, it missed 76 measured coefficients by 24 μV/K in the median, and nine in ten by under 100."}, "notes": ["BoltzTraP2 interpolated the bands from 470 k-points that symmetry leaves distinct, and misses further points near the edges by about 1 meV.", "Each mass is that of one parabolic band with as many electrons and the same conductivity or Seebeck coefficient. Those are of the electrons alone, and count the undoped crystal's own among them.", "The values without an axis are for grains of all orientations side by side. In so low a symmetry the axes are the conductivity's principal ones, which are found anew at each doping and temperature.", "While one sign of carrier conducts, the coefficient depends on how the relaxation time changes with energy, and not on its length. The second set of values has scattering in proportion to the density of states, which in doped crystals missed measurements by more, nearly always falling short, and sometimes had the wrong sign.", "Doping only moves the Fermi level in the static crystal's bands, which is crude at 10²¹ per cm³. Phonon drag and polarons are left out, and whether the crystal can be so doped or so heated isn't calculated.", "The remaining notes are on the crystal's structure and ground state.", "r²SCAN+rVV10 puts Cu's and Ag's filled d levels too high, so such a compound's gap is typically 0.6 to 1.1 eV too narrow, and can close.", "With spin–orbit coupling a gap in r²SCAN+rVV10 is usually too narrow, so it needn't be nearer the real one than the gap without."], "caution": "Some of these results are doubtful; see the notes after them.", "structure": {"cell": {"a": 14.748, "b": 4.443, "c": 6.277, "beta": 115.18}, "sites": [["Cu", "2a", 0, 0, 0], ["Mg", "2a", 0.3384, 0, 0.3245], ["In", "2a", 0.6631, 0, 0.6373], ["Te", "2a", 0.1572, 0, 0.9131], ["Te", "2a", 0.4985, 0, 0.2042], ["Te", "2a", 0.8448, 0, 0.5957]], "relaxed_in": "r²SCAN+rVV10", "starting_structure": "a calculated one, made by putting other elements into a structure from the Materials Project or the Crystallography Open Database and relaxing it with the learned potential PET-OMat"}, "values": {"net_doping_per_cm3": [1e+18, 1e+19, 1e+20, 1e+21], "seebeck_coefficient_microvolt_per_K": {"300 K": [-252, -134, -71, null], "600 K": [-426, -255, -132, -53], "900 K": [-474, -342, -185, -76]}, "seebeck_coefficient_with_scattering_by_density_of_states_microvolt_per_K": {"300 K": [-170, -13, -15, null], "600 K": [-282, -103, -21, 19], "900 K": [-357, -182, -48, 14]}, "seebeck_coefficient_by_axis_microvolt_per_K": {"best conducting": {"300 K": [-260, -147, -80, null], "600 K": [-448, -276, -147, -55], "900 K": [-478, -364, -201, -77]}, "second": {"300 K": [-249, -128, -65, null], "600 K": [-416, -244, -122, -39], "900 K": [-467, -326, -169, -61]}, "third": {"300 K": [-245, -122, -61, null], "600 K": [-406, -234, -115, -67], "900 K": [-478, -320, -168, -93]}}, "conductivity_over_relaxation_time_1e18_per_ohm_m_s": {"300 K": [0.19, 1.5, 9.8, null], "600 K": [0.13, 1.2, 9.0, 49], "900 K": [0.11, 0.95, 7.8, 45]}, "conductivity_over_relaxation_time_by_axis_1e18_per_ohm_m_s": {"best conducting": {"300 K": [0.21, 1.8, 14, null], "600 K": [0.16, 1.5, 13, 86], "900 K": [0.16, 1.3, 12, 78]}, "second": {"300 K": [0.2, 1.6, 9.0, null], "600 K": [0.13, 1.2, 8.0, 34], "900 K": [0.1, 0.86, 6.8, 32]}, "third": {"300 K": [0.17, 1.3, 6.6, null], "600 K": [0.1, 0.91, 5.8, 25], "900 K": [0.078, 0.65, 4.9, 25]}}, "undoped_seebeck_coefficient_microvolt_per_K": {"600 K": -387, "900 K": -258}, "undoped_seebeck_coefficient_with_scattering_by_density_of_states_microvolt_per_K": {"600 K": -621, "900 K": -409}, "undoped_seebeck_coefficient_by_axis_microvolt_per_K": {"best conducting": {"600 K": -239, "900 K": -180}, "second": {"600 K": -450, "900 K": -288}, "third": {"600 K": -610, "900 K": -410}}, "undoped_conductivity_over_relaxation_time_1e18_per_ohm_m_s": {"600 K": 0.0019, "900 K": 0.048}, "undoped_conductivity_over_relaxation_time_by_axis_1e18_per_ohm_m_s": {"best conducting": {"600 K": 0.0027, "900 K": 0.073}, "second": {"600 K": 0.0018, "900 K": 0.042}, "third": {"600 K": 0.0013, "900 K": 0.029}}, "undoped_carriers_of_each_sign_per_cm3": {"600 K": 1.1e+16, "900 K": 3.6e+17}, "fermi_level_above_the_conduction_band_bottom_eV": {"300 K": [0.0, 0.09, 0.23, null], "600 K": [-0.09, 0.04, 0.2, 0.5], "900 K": [-0.23, -0.05, 0.16, 0.47]}, "conductivity_mass_in_electron_masses": {"300 K": [0.15, 0.18, 0.29, null], "600 K": [0.21, 0.23, 0.31, 0.58], "900 K": [0.29, 0.3, 0.36, 0.63]}, "seebeck_mass_in_electron_masses": {"300 K": [0.15, 0.24, 0.53, null], "600 K": [0.3, 0.35, 0.55, 0.9], "900 K": [0.45, 0.48, 0.6, 0.88]}, "highest_power_factor_over_relaxation_time_1e10_W_per_m_K2_s": {"300 K": 5.0, "600 K": 16, "900 K": 30}, "doping_at_that_power_factor_per_cm3": {"300 K": 8e+19, "600 K": 2e+20, "900 K": 3e+20}, "seebeck_coefficient_at_that_power_factor_microvolt_per_K": {"300 K": -77, "600 K": -105, "900 K": -124}, "with_a_coefficient_of_at_least_100_microvolt_per_K": {"highest_power_factor_over_relaxation_time_1e10_W_per_m_K2_s": {"300 K": 4.6}, "doping_at_that_power_factor_per_cm3": {"300 K": 4e+19}, "seebeck_coefficient_at_that_power_factor_microvolt_per_K": {"300 K": -101}}, "gap_of_these_bands_eV": 0.77}, "ground_state": {"method": "r²SCAN+rVV10", "program": "dft", "energy_above_hull_meV_per_atom": 27, "magnetic_order": "none"}, "notes_on_the_results": {"notes": ["The undoped crystal's own electrons and holes change the coefficient by 10 μV/K or more up to 10¹⁸ per cm³ at 900 K, and the second set's often at heavier doping and lower temperature too. Those values hang on the gap, and on giving electrons and holes the same relaxation time. r²SCAN usually makes a gap too narrow. HSE06 gives these bands a gap of 1.24 eV.", "The bands have a gap of 0.77 eV, against a gap of 0.88 eV without spin–orbit coupling.", "Within 0.3 eV of their bottom, the conduction bands have minima at Γ (one valley), at a point near k = (1.33, 0, −0.35) (2 valleys, with one spin, 0.11 eV higher) and at a point near k = (0.64, 0, 0.33) (2 valleys, with one spin, 0.14 eV higher). Here k is in the reciprocal axes of the conventional cell. Valleys with a barrier of under 15 meV between them count as one. Where the coupling parts the spins, a valley that is named for a point may lie beside it.", "The undoped values hang on the gap, and the coefficient above all on the assumption that electrons and holes have the same relaxation time. At 600 K they hold only for a perfect crystal, since a real one's defects can outnumber so few carriers. At 300 K the gap is too wide for the sums to give them.", "A null Seebeck coefficient at one doping is where the Fermi level would lie over 0.5 eV beyond the gap, which wasn't calculated.", "The highest power factor is sought among the dopings of 10¹⁷ to 10²¹ per cm³ that give the coefficient the carriers' own sign, and leave the Fermi level within 0.5 eV of the gap. At 300 K its coefficient is under 100 μV/K in size, so the carriers' own conduction of heat would leave a poor thermoelectric."]}, "run_times": {"this_property": ["r²SCAN single point, 2 runs (6 atoms): 12 s (48 k-points) and 22 s (192 k-points) on 4 vCPUs (AMD EPYC).", "r²SCAN single point with band energies, 2 runs (6 atoms, 135 k-points): 18 s (bands at 22 k-points) and 35 s (bands at 164 k-points) on 4 vCPUs (AMD EPYC).", "r²SCAN+SOC single point with band energies, 4 runs (6 atoms, 120 k-points): from 20 s (bands at 43 k-points) to 69 s (bands at 245 k-points) on 16 vCPUs (AMD EPYC), summing to 2.7 min.", "BoltzTraP2, band interpolation and Boltzmann transport (6 atoms, 10 bands, 470 irreducible k-points): 19 s on 4 vCPUs (AMD EPYC).", "BoltzTraP2, band interpolation and search for valleys (6 atoms, 10 bands, 470 irreducible k-points): 15 s on 4 vCPUs (AMD EPYC).", "Together these used 51 vCPU-minutes."]}}